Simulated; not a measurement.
{"what": "The passage of one Pb atom through graphene with a six-atom hole (one ring) whose 6 rim atoms are replaced by O.", "series": ["Metals through graphene with a six-atom hole (one ring) whose 6 rim atoms are replaced by O (the metal changes)", "Pb through openings in graphene (the opening changes)"], "method": "Plane-wave PAW DFT in our DFT code, with a smooth cutoff about 540 eV, Gaussian smearing of 0.05 eV, a dipole correction and a search for lower electronic states at each minimum and top. Structures, and every value that names no other method, are from r²SCAN+rVV10 on a shifted 2×2 k-mesh, at its own lattice constant. The values of HSE06+rVV10, rev-vdW-DF2, RPBE are single points at those structures, and not their own minima or saddles. HSE06's rVV10 has our DFT code's own fitted damping. RPBE has no dispersion. Each value under energies includes the change that r²SCAN+rVV10 gave on a shifted 4×4 k-mesh. The periodic cell is neutral, with one guest, and the sheet free-standing, with no substrate, metal film or field. Energies are static, with no zero-point or thermal terms, and with collinear spin and no spin–orbit coupling.", "search": "The learned potential PET-MAD-S 1.6 proposed the structures: it dropped the atom on up to ten spots of each face (or of one, where they're alike) and put it at 16 random places in the sheet, all within 3.4 Å of the defect's middle. The minima and tops given here were then relaxed in r²SCAN+rVV10, with every atom free and the cell fixed, the tops by a climbing elastic band. The atom was also dropped into the widest channel in r²SCAN+rVV10 itself. The path is the lowest over all those hops, which may be joined through copies by symmetry. Hops that looked far lower than the highest weren't climbed. No path was tried on which the atom stays behind in place of one of the sheet's, so a lower route may exist.", "lab_check": "The barriers are unchecked, as we found no measured one for a metal's passage through a known opening. Against related measurements, mostly on supported sheets or bulk crystals, r²SCAN+rVV10 missed two of our marks. Taking a top under the free atom's energy plus 0.3 eV as passable, it gave 4 of 5 reported outcomes (3 of them inferred with DFT's help), but not the only one that was blocked, Au at bilayer silica. For K on graphene it gave a binding 46% (0.46 eV) stronger, and a height just over 7% lower, than those on graphite, against marks of 25% and 7%. It met our marks on 6 bond lengths in graphene's holes (1.2% off on average; 4 are EXAFS fits of N-doped carbon powders) and on adatoms' sites and magnetism (5 of 6 right, but not Co's site).", "known_errors": "The search can miss a lower path or minimum. A second one, with other random starts and twice the effort, moved 5 of 58 random cases' barriers by over 0.1 eV: one down by 0.4 eV (53%), and four up by 8 to 14%. Another learned potential led DFT to a barrier over 0.1 eV lower in 2 of 27 (by 4 to 5%), and to such a deeper minimum in 1 of 28 (by 7% of its binding). Cells about twice as large moved 10 barriers by 0.05 eV on average (1.5% of their mean, but 45% of the smallest), and their binding energies by up to 7%, though the cases that depend most on the k-mesh weren't among them. In 4 cases VASP, on the same structures, differed by up to 0.02 eV in the barrier (at most 8%) and up to 0.13 eV in the binding energy (29% of that one).", "definitions": "A minimum counts if the guest has pulled none of the sheet's atoms from its place and lies within 4.2 Å of the defect's axis, or else only where no other was found. A landing is the lowest such one that an atom dropped from that side relaxed into, which can lie within the sheet, or at which the proposed paths stopped at over 0.5 Å from the middle on that side, if the way from there has the same top. A barrier is the path's top over that landing, so it leaves out the energy to get away again afterwards. The binding energy is the free atom's and the empty sheet's, less that of the deepest minimum that counts, which needn't lie on the path. A height is over the sheet's middle plane, as that lies about the atom. The solid metal is fcc Pb.", "empty_sheet": {"cell": "C60O6", "unstrained_lattice_constant_A": 2.455, "faces_are_alike": true, "widest_straight_channel_radius_to_the_nuclei_A": 2.83, "buckling_A": 0.0, "cell_moment_muB": {"r²SCAN+rVV10": 0.0, "HSE06+rVV10": 0.0, "rev-vdW-DF2": 0.0, "RPBE": 0.0}, "work_function_of_the_upper_face_eV": 4.06, "about": "This is the lowest form that was found from starts near the plain cut. One whose atoms have hopped to other sites could be lower.", "largest_move_as_the_opening_relaxed_A": 0.04}, "free_atom_moment_muB": {"r²SCAN+rVV10": 2.0, "HSE06+rVV10": 2.0, "rev-vdW-DF2": 2.0, "RPBE": 2.0}, "outcome": "From above the atom relaxes as far as it does from below, so no barrier was found on the way in. What holds it back is the depth of its minimum. Another drop stopped further out, at a height of 2.4 Å and 0.5 eV higher in r²SCAN+rVV10, and the hop in from there wasn't climbed. In r²SCAN+rVV10 the opening holds the atom 0.5 eV more tightly than the perfect sheet does, so getting away costs more than passing.", "energies": {"barrier_from_above_eV": {"r²SCAN+rVV10": 0.0}, "binding_energy_eV": {"r²SCAN+rVV10": 0.92, "HSE06+rVV10": 0.8, "rev-vdW-DF2": 0.92, "RPBE": 0.06}, "deepest_minimum_over_the_solid_metal_eV": {"r²SCAN+rVV10": 2.18}, "deepest_minimum_over_an_adatom_on_the_perfect_sheet_eV": {"r²SCAN+rVV10": -0.45, "HSE06+rVV10": -0.34, "rev-vdW-DF2": -0.45, "RPBE": -0.09}}, "agreement": {"binding_energy": "The 4 functionals span 0.86 eV (93% of r²SCAN+rVV10's value), and agree on the sign."}, "landing_from_above": {"height_A": -0.0, "nearest_neighbours_A": {"O": [2.81, 2.81, 2.81, 2.82, 2.82, 2.82]}, "guest_hirshfeld_moment_muB": 0.88, "guest_bader_charge_e": 0.84, "largest_move_of_a_sheet_atom_A": 0.01, "cell_moment_muB": {"r²SCAN+rVV10": 1.72, "HSE06+rVV10": 1.99, "rev-vdW-DF2": 1.05, "RPBE": 1.08}, "about_the_moments": "On the finer k-mesh r²SCAN+rVV10 gives the cell 1.01 μB, so these moments, and the splitting of any levels, come partly from the coarser one.", "work_function_of_the_upper_face_eV": 3.25}, "structures": {"about": "Cartesian positions in Å, from r²SCAN+rVV10, of the guest and of 24 of the sheet's atoms about its way.", "cell": [[14.728, 0.0, 0.0], [-7.364, 12.755, 0.0], [0.0, 0.0, 14.0]], "empty": ["C -1.21 3.51 0.00", "O 0.00 2.83 0.00", "C 2.43 -2.80 0.00", "C 3.66 -3.53 0.00", "O 2.45 -1.41 0.00", "O 2.45 1.41 0.00", "C 3.64 0.70 0.00", "C 1.21 3.51 0.00", "C 2.43 2.80 0.00", "C 3.64 -0.70 0.00", "C 4.89 -1.40 0.00", "C -3.66 -3.53 0.00", "C -4.89 -1.40 0.00", "C -3.64 0.70 0.00", "C -1.23 -4.93 0.00", "C -2.43 -2.80 0.00", "C -1.21 -3.51 0.00", "C -3.64 -0.70 0.00", "O -2.45 -1.41 0.00", "O -2.45 1.41 0.00", "C -2.43 2.80 0.00", "C 1.23 -4.93 0.00", "O 0.00 -2.83 0.00", "C 1.21 -3.51 0.00"], "landing_from_above": ["Pb 0.00 0.00 0.00", "C -1.22 3.51 0.00", "O 0.00 2.81 0.00", "C 2.43 -2.82 0.00", "C 3.66 -3.53 0.00", "O 2.44 -1.41 0.00", "O 2.44 1.41 0.00", "C 3.65 0.70 0.00", "C 1.22 3.51 0.00", "C 2.43 2.82 0.00", "C 3.66 -0.70 0.00", "C 4.89 -1.41 0.00", "C -3.66 -3.53 0.00", "C -4.89 -1.41 0.00", "C -3.66 0.70 0.00", "C -1.23 -4.94 0.00", "C -2.43 -2.82 0.00", "C -1.22 -3.51 0.00", "C -3.65 -0.70 0.00", "O -2.44 -1.41 0.00", "O -2.44 1.41 0.00", "C -2.43 2.82 0.00", "C 1.23 -4.94 0.00", "O 0.00 -2.81 0.00", "C 1.22 -3.51 0.00"]}, "run_times": ["relaxation with r²SCAN+rVV10 in our DFT code (2 atoms): 4 s on 8 vCPUs (AMD EPYC).", "starting structures, relaxed by the learned potential PET-MAD-S 1.6 (66 atoms): 47 s on 4 vCPUs (AMD EPYC).", "r²SCAN+rVV10 relaxations in our DFT code, with searches for lower electronic states, 8 runs (66 to 67 atoms): 65 to 493 s each on 16 vCPUs (AMD EPYC, Intel Xeon).", "a search for resting places and paths, by the learned potential PET-MAD-S 1.6 (67 atoms): 107 s on 8 vCPUs (Intel Xeon).", "single points in our DFT code, with searches for lower electronic states, by r²SCAN+rVV10, rev-vdW-DF2, RPBE, 3 runs (1 to 67 atoms): 205 to 536 s each on 16 vCPUs (AMD EPYC, Intel Xeon).", "HSE06+rVV10 single point in our DFT code, started from r²SCAN+rVV10's, with searches for lower electronic states, 2 runs (1 to 67 atoms): 33 to 38 s each on one H100.", "HSE06+rVV10 single point in our DFT code, started from r²SCAN+rVV10's, with searches for lower electronic states (66 atoms): 24 s on one H200.", "r²SCAN+rVV10 relaxation of the solid metal in our DFT code (1 atoms): 9 s on 8 vCPUs (AMD EPYC)."]}